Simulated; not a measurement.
{"formula": "CaFeSi2O6", "space_group": "C2/c", "property": "the elastic constants, and the bulk, shear and Young's moduli", "method": {"name": "small strains, starting from the crystal as relaxed in revPBE+D3", "program": "our DFT code", "run_in": "revPBE+D3", "as_run": ["Our DFT code strained the relaxed crystal, in revPBE+D3."], "in_general": "The cell is strained slightly along each independent direction, its atoms are relaxed, and the elastic constants are read from the stresses, in the ground state's own method and magnetic order. The moduli are Hill's means for a dense polycrystal at 0 K. They say how a perfect crystal gives at first, and nothing of when it yields or breaks. Our DFT code, VASP or ABINIT gives the forces and stresses, and our own scripts fit the constants to them. Outside our DFT code they also relax the atoms, and they correct VASP's stress for its cutoff."}, "notes": ["Our DFT code strained the relaxed crystal, in revPBE+D3."], "values": {"bulk_modulus_in_GPa": 117, "shear_modulus_in_GPa": 58, "Young's_modulus_in_GPa": 149}, "structure": {"cell": {"a": 9.969, "b": 8.896, "c": 5.194, "beta": 103.53}, "sites": [["Ca", "4e", 0, 0.1963, 0.25], ["Fe", "4e", 0, 0.581, 0.25], ["Si", "8f", 0.2105, 0.0967, 0.7675], ["O", "8f", 0.1228, 0.4046, 0.1555], ["O", "8f", 0.1348, 0.2523, 0.6704], ["O", "8f", 0.148, 0.0247, 0.0152]], "relaxed_in": "revPBE+D3", "starting_structure": "a measured one from the Crystallography Open Database"}, "notes_on_the_results": {"notes": ["Elastic constants in GPa (atoms relaxed under strains of about 1%, x along a and y in the plane of a and b): C₁₁ = 227, C₁₂ = 90.1, C₁₃ = 67.7, C₂₂ = 166, C₂₃ = 66.2, C₃₃ = 236, C₄₄ = 47.8, C₅₅ = 49.5, C₆₆ = 65.8, C₁₅ = 13.4, C₂₅ = 6.3, C₃₅ = 17.7, C₄₆ = −6.9.", "A polycrystal, by Hill's mean: bulk modulus 117 GPa, shear modulus 57.7 GPa, Young's modulus 149 GPa, Poisson's ratio 0.29."]}, "run_times": {"this_calculation": ["Our DFT code, revPBE+D3 relaxation in a fixed cell for the elastic constants, 9 runs (40 atoms, 225 k-points, spin-polarised): from 2.1 min (4 steps) to 16 min (7 steps) on 16 vCPUs, summing to 63 min.", "Our DFT code, revPBE+D3 single point for the elastic constants (40 atoms, 225 k-points, spin-polarised): 1.8 min on 16 vCPUs (Intel Xeon).", "Together these used 17 vCPU-hours."]}}